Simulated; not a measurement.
{"material": "amorphous Ti₀.₆Si₀.₄O₂ on Si", "family": "amorphous insulators on silicon, germanium and other cubic channels", "design": {"channel": "Si", "host": "Ti", "guest": "Si", "share": 0.4, "nitrogen": 0}, "what": "one cell of amorphous Ti₀.₆Si₀.₄O₂", "formula": "Ti21O70Si14", "method": "Quenched from the melt with the learned potential PET-MAD, which also gave the vibrations, and relaxed with its cell in r²SCAN (our DFT code). The gap with vibrations is from one snapshot, so its difference from the gap at rest is noisy. A gap is at Γ. It passes over one filled level for every 20 anions, and up to as many empty ones that are spread over fewer than ten atoms. The optical permittivity is from r²SCAN in VASP.", "check_against_measurements": {"summary": "This method failed its check, against internal photoemission from one group on 12 channels and photoemission from seven groups on silicon. Between channels, a change in the insulator's conduction edge over the channel's valence edge was 0.68 eV off (root mean square), where 0.5 was allowed and predicting no change gives 0.70. A change of insulator was 0.69 eV off for electrons, against 0.64, and 0.87 for holes, against 0.92. Without silica, both were about twice as far off as predicting no change. Against internal photoemission, the conduction edges of insulators other than silica lay 0.5 eV too low on silicon, on average, and 0.5 eV too high on germanium. Barriers for holes were 0.7 eV too high on average, and Al₂O₃'s and HfO₂'s on silicon 0.9 to 2.3 eV too high. Nine of the alloy channels weren't compared, SiGe among them. The channel's gap, which the barrier for electrons subtracts, is unchecked, as are the density, the permittivity and the bonds.", "properties": {}}, "caveats": ["By our own rule, a cell is partly crystallised if its cations' strongest Bragg peak is over half a perfect crystal's. Glassy ones have 0.15 to 0.4 of it, and some lie between.", "The hybrid's gaps of these glasses can miss those of real films by about 2 eV either way. Silica's is 9.9 eV against a measured 8.9 (Afanas'ev and Stesmans, 2000)."], "quench_ps": 13.8, "partly_crystallised": false, "density_g_cm3": 2.877, "optical_permittivity_zz": 3.522, "gap_ev": {"r2scan": 3.661, "hse06": 4.931, "dielectric_dependent_pbe0": 6.05, "dielectric_dependent_pbe0_with_vibrations": 5.577}, "cations": {"Si": {"anions_around": 4.0, "median_bond_angstrom": 1.624}, "Ti": {"anions_around": 5.095, "median_bond_angstrom": 1.866}}, "largest_force_left_ev_angstrom": 0.05, "structure_from_learned_potential": {"lattice_angstrom": [[11.425, 0.0, 0.0], [0.0, 11.425, 0.0], [0.0, 0.0, 11.425]], "sites_fractional": [["O", 0.6398, 0.3889, 0.5644], ["O", 0.2786, 0.1608, 0.6188], ["O", 0.6568, 0.738, 0.7787], ["O", 0.1533, 0.6199, 0.0322], ["O", 0.6948, 0.6286, 0.5525], ["O", 0.871, 0.3761, 0.3904], ["O", 0.6267, 0.7371, 0.0738], ["Ti", 0.9043, 0.2484, 0.2998], ["Ti", 0.642, 0.8138, 0.9391], ["O", 0.3992, 0.1246, 0.8552], ["Ti", 0.9656, 0.5191, 0.7842], ["O", 0.023, 0.9414, 0.2722], ["O", 0.3733, 0.7722, 0.0233], ["Ti", 0.73, 0.6064, 0.3846], ["Ti", 0.9571, 0.5713, 0.2781], ["O", 0.2703, 0.4343, 0.739], ["Si", 0.9783, 0.1542, 0.5305], ["O", 0.3148, 0.1416, 0.3832], ["O", 0.9911, 0.2233, 0.0141], ["O", 0.6389, 0.476, 0.3543], ["Si", 0.9181, 0.9703, 0.1814], ["Si", 0.3516, 0.8144, 0.8894], ["Ti", 0.7947, 0.0798, 0.7347], ["O", 0.0199, 0.7091, 0.2381], ["O", 0.7893, 0.3008, 0.1707], ["O", 0.2123, 0.8226, 0.2046], ["Ti", 0.4047, 0.252, 0.3039], ["O", 0.8071, 0.5405, 0.8596], ["O", 0.6105, 0.9607, 0.9916], ["O", 0.0345, 0.4462, 0.9146], ["Si", 0.8975, 0.9323, 0.9308], ["O", 0.6505, 0.1833, 0.0427], ["O", 0.0673, 0.4803, 0.6496], ["O", 0.3335, 0.5861, 0.1908], ["Ti", 0.8362, 0.2041, 0.0305], ["O", 0.5343, 0.1816, 0.2303], ["Si", 0.2433, 0.0912, 0.4968], ["O", 0.2702, 0.3608, 0.2697], ["O", 0.3086, 0.6872, 0.5634], ["Si", 0.0946, 0.8199, 0.2838], ["O", 0.7996, 0.8328, 0.9401], ["O", 0.2088, 0.1455, 0.9761], ["O", 0.4739, 0.3265, 0.4195], ["Ti", 0.9463, 0.4541, 0.5155], ["Ti", 0.4148, 0.1345, 0.6999], ["Si", 0.555, 0.4357, 0.4604], ["Si", 0.4429, 0.6468, 0.5849], ["O", 0.7053, 0.9572, 0.7044], ["O", 0.2089, 0.3407, 0.4909], ["O", 0.9987, 0.2911, 0.5677], ["Ti", 0.6658, 0.8159, 0.2109], ["O", 0.5676, 0.9396, 0.2201], ["Ti", 0.5648, 0.8691, 0.6926], ["Ti", 0.7575, 0.643, 0.6895], ["O", 0.0775, 0.4831, 0.3824], ["O", 0.383, 0.5015, 0.963], ["O", 0.8085, 0.8849, 0.2059], ["O", 0.8072, 0.5986, 0.2421], ["O", 0.8782, 0.1067, 0.1812], ["O", 0.6481, 0.736, 0.3444], ["O", 0.4811, 0.845, 0.836], ["O", 0.8886, 0.1458, 0.4201], ["Ti", 0.2642, 0.7046, 0.1137], ["Si", 0.0893, 0.4936, 0.0392], ["O", 0.0161, 0.6631, 0.8094], ["O", 0.8107, 0.3152, 0.9192], ["O", 0.7154, 0.2113, 0.7017], ["O", 0.4858, 0.0043, 0.652], ["O", 0.4716, 0.5452, 0.4918], ["O", 0.1025, 0.8145, 0.6557], ["Si", 0.6243, 0.3195, 0.6857], ["Ti", 0.2125, 0.8125, 0.5442], ["O", 0.494, 0.2673, 0.6815], ["O", 0.2899, 0.7054, 0.8236], ["O", 0.102, 0.0966, 0.4919], ["O", 0.8587, 0.4986, 0.6534], ["O", 0.8726, 0.7522, 0.6669], ["O", 0.8398, 0.0639, 0.9006], ["Ti", 0.3422, 0.4492, 0.1117], ["O", 0.465, 0.3674, 0.1633], ["O", 0.2761, 0.935, 0.8962], ["Ti", 0.5476, 0.0511, 0.11], ["O", 0.0618, 0.2707, 0.3036], ["Ti", 0.164, 0.3494, 0.6481], ["O", 0.92, 0.0829, 0.6393], ["O", 0.9699, 0.9444, 0.0504], ["O", 0.8953, 0.5928, 0.4413], ["O", 0.5144, 0.7709, 0.5809], ["O", 0.0024, 0.4823, 0.1472], ["Ti", 0.6281, 0.3116, 0.1335], ["Si", 0.3178, 0.0607, 0.9516], ["Ti", 0.1192, 0.2693, 0.9361], ["Si", 0.1567, 0.3647, 0.3598], ["O", 0.3936, 0.0492, 0.0706], ["Si", 0.9919, 0.7851, 0.736], ["O", 0.6369, 0.4087, 0.7942], ["O", 0.1273, 0.792, 0.4168], ["O", 0.1926, 0.3896, 0.0444], ["O", 0.6496, 0.4304, 0.0239], ["O", 0.1122, 0.2625, 0.7799], ["Si", 0.7257, 0.4293, 0.9035], ["O", 0.4622, 0.5862, 0.7136], ["Ti", 0.3462, 0.5508, 0.8147], ["O", 0.278, 0.9546, 0.5187], ["O", 0.9798, 0.8971, 0.822]]}, "structure_after_r2scan": {"lattice_angstrom": [[11.76, -0.05, 0.3], [-0.05, 11.281, -0.301], [0.3, -0.301, 10.973]], "sites_fractional": [["O", 0.632, 0.393, 0.5502], ["O", 0.2833, 0.1583, 0.6161], ["O", 0.6913, 0.7545, 0.7224], ["O", 0.1703, 0.6184, 0.042], ["O", 0.7166, 0.6859, 0.4752], ["O", 0.8728, 0.3858, 0.4023], ["O", 0.6482, 0.7183, 0.0139], ["Ti", 0.9014, 0.2449, 0.3143], ["Ti", 0.6738, 0.815, 0.898], ["O", 0.3804, 0.1455, 0.8621], ["Ti", 0.9501, 0.5369, 0.8068], ["O", 0.0003, 0.9308, 0.2914], ["O", 0.3868, 0.778, 0.0375], ["Ti", 0.6707, 0.6068, 0.3368], ["Ti", 0.9498, 0.5628, 0.2913], ["O", 0.258, 0.4437, 0.7359], ["Si", 0.9701, 0.156, 0.5532], ["O", 0.2933, 0.1373, 0.3734], ["O", 0.9792, 0.2418, 0.0191], ["O", 0.6236, 0.4261, 0.3149], ["Si", 0.909, 0.9567, 0.1905], ["Si", 0.3748, 0.8125, 0.8973], ["Ti", 0.7804, 0.1164, 0.7693], ["O", 0.0038, 0.7024, 0.242], ["O", 0.7928, 0.297, 0.1872], ["O", 0.1993, 0.817, 0.2205], ["Ti", 0.3851, 0.2522, 0.307], ["O", 0.8224, 0.5005, 0.9032], ["O", 0.6273, 0.9383, 0.0214], ["O", 0.0461, 0.4623, 0.9094], ["Si", 0.9172, 0.9353, 0.9299], ["O", 0.6572, 0.1693, 0.0728], ["O", 0.052, 0.4893, 0.6652], ["O", 0.3393, 0.5808, 0.1966], ["Ti", 0.8323, 0.1949, 0.0504], ["O", 0.5268, 0.1855, 0.2569], ["Si", 0.2315, 0.0863, 0.4979], ["O", 0.2596, 0.3571, 0.267], ["O", 0.3251, 0.677, 0.523], ["Si", 0.0766, 0.8122, 0.2966], ["O", 0.8248, 0.8316, 0.9134], ["O", 0.1966, 0.127, 0.9998], ["O", 0.4381, 0.3388, 0.4356], ["Ti", 0.9454, 0.4685, 0.5301], ["Ti", 0.411, 0.1471, 0.7003], ["Si", 0.5488, 0.422, 0.444], ["Si", 0.4526, 0.6513, 0.5619], ["O", 0.6903, 0.984, 0.7579], ["O", 0.1932, 0.335, 0.4958], ["O", 0.9884, 0.2963, 0.5908], ["Ti", 0.6517, 0.829, 0.1579], ["O", 0.5607, 0.9449, 0.2392], ["Ti", 0.5719, 0.8871, 0.6856], ["Ti", 0.8025, 0.6868, 0.6073], ["O", 0.0749, 0.4826, 0.3892], ["O", 0.3915, 0.4895, 0.9545], ["O", 0.7945, 0.8756, 0.2008], ["O", 0.8024, 0.5763, 0.2538], ["O", 0.8754, 0.0972, 0.1907], ["O", 0.5991, 0.7086, 0.2545], ["O", 0.5021, 0.841, 0.8334], ["O", 0.8868, 0.1458, 0.4387], ["Ti", 0.2756, 0.7037, 0.1269], ["Si", 0.0985, 0.4947, 0.0394], ["O", 0.9933, 0.6874, 0.8219], ["O", 0.7825, 0.2656, 0.8958], ["O", 0.7012, 0.2136, 0.6759], ["O", 0.4912, 0.0168, 0.65], ["O", 0.5178, 0.5647, 0.4533], ["O", 0.1442, 0.7931, 0.6755], ["Si", 0.6182, 0.3266, 0.6779], ["Ti", 0.2209, 0.799, 0.5318], ["O", 0.4867, 0.2851, 0.6885], ["O", 0.316, 0.7002, 0.8277], ["O", 0.0933, 0.0951, 0.5142], ["O", 0.8456, 0.5382, 0.6649], ["O", 0.9174, 0.7945, 0.6367], ["O", 0.849, 0.0607, 0.9256], ["Ti", 0.3428, 0.441, 0.1058], ["O", 0.4515, 0.3463, 0.155], ["O", 0.2995, 0.9319, 0.8986], ["Ti", 0.546, 0.0526, 0.1288], ["O", 0.0551, 0.2632, 0.3057], ["Ti", 0.1455, 0.3549, 0.6587], ["O", 0.9052, 0.0936, 0.6686], ["O", 0.9755, 0.9289, 0.0585], ["O", 0.9197, 0.6097, 0.4668], ["O", 0.5141, 0.7795, 0.5754], ["O", 0.012, 0.4778, 0.1536], ["Ti", 0.6237, 0.3121, 0.1654], ["Si", 0.3175, 0.064, 0.963], ["Ti", 0.1193, 0.2527, 0.9485], ["Si", 0.1465, 0.3603, 0.3617], ["O", 0.3995, 0.0598, 0.0767], ["Si", 0.016, 0.7998, 0.7342], ["O", 0.6437, 0.4137, 0.7948], ["O", 0.1057, 0.7835, 0.4334], ["O", 0.1949, 0.385, 0.0373], ["O", 0.6501, 0.4061, 0.0376], ["O", 0.1209, 0.2508, 0.7867], ["Si", 0.7247, 0.4001, 0.9082], ["O", 0.4626, 0.5717, 0.68], ["Ti", 0.3574, 0.5426, 0.8043], ["O", 0.2692, 0.9486, 0.5051], ["O", 0.0127, 0.9212, 0.8201]]}, "run_times": ["r²SCAN and HSE06 on the channel's crystal in our DFT code (8 atoms): 26 s on 16 vCPUs (Intel Xeon).", "melt, quench and vibrations of the glass with PET-MAD, 6 runs (105 atoms): 3,016 to 3,149 s each on 4 vCPUs (AMD EPYC).", "r²SCAN relaxation of the glass in our DFT code, 6 runs (105 atoms): 225 to 812 s each on 16 vCPUs (AMD EPYC, Intel Xeon).", "levels of the glass in our DFT code, once with HSE06 and twice with dielectric-dependent PBE0, 6 runs (105 atoms): 251 to 456 s each on 16 vCPUs (AMD EPYC, Intel Xeon).", "melt and quench of the insulator on the channel with PET-MAD, 10 runs (224 atoms): 830 to 1,392 s each on 16 vCPUs (AMD EPYC, Intel Xeon).", "r²SCAN relaxation of the stack in our DFT code, 10 runs (224 atoms): 126 to 405 s each on 16 vCPUs (Intel Xeon)."]}